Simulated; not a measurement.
{"property": "adsorption energy", "adsorbate": "EtSH", "adsorbate_name": "ethanethiol", "adsorbate_formula": "C2H6S", "surface": "TiN(111), with a full layer of O in the places of the next N, and H on one O in three", "series": ["Adsorption of H2S and the thiols, RSH, on TiN(111), with a full layer of O in the places of the next N, and H on one O in three, changing the group R", "Adsorption of ethyl compounds, EtX, on TiN(111), with a full layer of O in the places of the next N, and H on one O in three, changing the head group X", "Adsorption of EtSH on the metals, nitrides and oxides that meet in selective deposition, changing the surface", "Adsorption of EtSH on TiN(111), changing how the surface is ended"], "definition": "The energy of the slab with one adsorbate, less those of the relaxed clean slab and the free adsorbate, so that a negative one means binding. It has no zero-point, thermal or spin–orbit term.", "method": "Plane-wave PAW DFT, with a dipole correction and Gaussian smearing of 0.2 eV, extrapolated to none. r²SCAN+rVV10 relaxed the slabs at a cutoff of 570 eV with a shifted 2×2 mesh, and their energies are single points with a shifted 3×3 mesh. rev-vdW-DF2 and vdW-DF2 each relaxed the lowest structure and its references again, with no search of its own (so a looser form may be lower in it) and with the slab scaled to its own lattice, at 510 eV (570 for vdW-DF2). The free adsorbate is in a box, at Γ with 0.01 eV of smearing, relaxed from a conformer that the learned potential OrbMol chose. The DFT code's cutoffs are the middle of a smooth edge, and its single points have its search for lower electronic states. The slab's runs have no spin.", "slab": "The slab was cut from the bulk crystal, with 7 atomic layers, of which 4 are Ti. The lowest 3 are held at the bulk's places. A held layer of O covers its back. Its cell has 48 Ti, 36 N, 24 O and 4 H, and one adsorbate on one side, which is 1.08 per nm².", "search": "The learned potential PET-MAD with D3 and another learned potential proposed poses from 240 starts and 48 further moves. DFT took a few steps in 10 trials, and went on to relax 4. The search was for the whole molecule, and didn't look for its reactions, whose products may lie much lower. Starts were put in contact, so a barrier may lie between the gas and a structure here.", "known_errors": "This sort of face wasn't checked against measurements. On others r²SCAN+rVV10 mostly bound small adsorbates too strongly, with mean errors of 23% for atoms, radicals and CO on bare metals, 31% for other molecules there and 41% on bare conducting compounds. Against the RPA on its own structures, on Cu, Ru, Mo and TiN, r²SCAN+rVV10 bound molecules more strongly by 0.42 eV on average (44%, in 38 cases), and atoms and radicals by 0.45 eV (12%, in 17). rev-vdW-DF2 did so by 21% and 13%. In 70 random cases, two searches that were at least as thorough as this one differed by over 0.05 eV in five (by up to 1.2 eV, or about 50%), and in a sixth only one of them found a minimum with the molecule whole. So a lower structure is missed in a few per cent or more. In 25 cases, 1.3 to 2 times the area moved the energy by 0.02 eV on average (1%), and 0.19 at most. On ten metallic faces two more held layers moved CO's and O's energies by 0.06 eV on average (2%), and by 0.13 at most.", "notes": ["The full, ordered layer is an idealised ending."], "adsorption_energy_eV": {"r²SCAN+rVV10": -0.69, "rev-vdW-DF2": -0.64, "vdW-DF2": -0.59}, "agreement": "The 3 functionals agree on the sign. They span 0.10 eV, or 14% of r²SCAN+rVV10's value.", "log10_of_the_desorption_rate_per_s": {"about": "Only an estimate, which takes the binding energy for the barrier. Its prefactor of 1e16 per second is assumed, and could be off by two or three powers of ten. Each 0.1 eV of error in the energy is about another, and r²SCAN+rVV10 mostly binds too strongly, so the true rate is probably higher, and may lie outside the range. A reaction may come first.", "150 °C": {"r²SCAN+rVV10": 8, "range_over_the_functionals": [8, 9]}, "300 °C": {"r²SCAN+rVV10": 10, "range_over_the_functionals": [10, 11]}}, "in_r²SCAN+rVV10": {"geometry": {"about": "A bond here is a distance within 0.4 Å of the sum of two covalent radii, or 0.3 Å with H.", "binding": "No atom of it is within bonding distance of the surface. It accepts 1 hydrogen bond.", "hydrogen_bonds_ang": [{"surface O–H···S": 2.21}], "height_of_its_lowest_S_over_the_outermost_O_ang": 2.89, "largest_move_in_the_slab_but_for_H_ang": {"Ti": 0.02}, "shortest_distance_to_its_periodic_images_ang": 6.74}, "parts_of_the_energy_eV": {"straining_the_slab": 0.03, "straining_the_adsorbate": 0.0, "joining_the_two_in_those_shapes": -0.72}, "rVV10's_term_within_the_whole_eV": -0.28, "bader_charges_e": {"net_on_the_adsorbate's_atoms": 0.05, "at_its_closest_bonds_before_and_after": {"surface H (which had bonds to 1 O)": [0.61, 0.61], "adsorbate S (which had bonds to 1 C and 1 H)": [0.0, -0.06]}}, "dipole_of_the_free_adsorbate_debye": 1.72, "work_function_clean_and_covered_eV": [3.53, 3.62], "d_band_centre_of_the_clean_site_from_the_fermi_level_eV": {"Ti": 0.76}, "other_relaxed_structures": [{"binding": "No atom of it is within bonding distance of the surface. It donates 1 hydrogen bond and accepts 1 hydrogen bond.", "energy_from_the_same_zero_eV": -0.64}], "structure": {"about": "In Å, from the slab's nearest atom, with z along the outward normal.", "cell_ang": [[10.347, 0.0, 0.0], [-5.174, 8.961, 0.0], [0.0, 0.0, 31.0]], "adsorbate": ["C 1.10 3.50 2.12", "C 1.22 2.00 1.90", "S -0.40 1.16 1.84", "H 2.10 3.95 2.22", "H 0.58 3.97 1.29", "H 0.55 3.73 3.04", "H 1.76 1.78 0.99", "H 1.74 1.52 2.73", "H -0.92 1.91 0.85"], "nearest_atoms_of_the_slab": ["H 0.00 0.00 0.00", "O 2.64 1.38 -1.08", "H 2.63 4.38 0.00", "O 0.06 2.87 -1.08", "O -2.52 1.39 -1.07", "O 0.06 -0.11 -0.98", "O 0.06 5.86 -1.08", "O 2.64 4.37 -0.97", "H -2.55 4.38 0.00", "Ti -1.63 2.81 -2.11", "Ti 0.96 1.44 -2.11", "Ti 0.84 4.37 -2.11", "O -2.53 4.37 -0.97", "Ti -1.74 -0.11 -2.10", "Ti 3.55 2.81 -2.10"]}}, "as_the_other_functionals_relaxed_it": {"rev-vdW-DF2": {"lattice_longer_by_percent": 0.1, "distance_from_its_H_to_O_ang": 2.28}, "vdW-DF2": {"lattice_longer_by_percent": 2.5, "distance_from_its_H_to_O_ang": 2.4}}, "orbital_levels_from_the_vacuum_eV": {"about": "An empty level within 1.2 eV of the vacuum is left out.", "r²SCAN+rVV10": {"free_adsorbate": {"highest_filled": -5.78}}}, "runs_below": "They are those on the slab with its adsorbate, and any that ran out of memory. The references' had like inputs, and are left out with their warnings. The first steps were stopped after six on purpose, which the DFT code can call a failure.", "run_times": ["relaxations with a learned potential, and not DFT (121 atoms): 63 s on one shared H100.", "search for poses with the learned potential PET-MAD-S 1.6.0 and D3 (121 atoms): 947 s on 16 vCPUs (Intel Xeon).", "r²SCAN+rVV10 first steps from several poses in the DFT code, 3 runs (121 atoms): 450 to 1,124 s each on 8 vCPUs (AMD EPYC, Intel Xeon).", "r²SCAN+rVV10 relaxation, 2 runs (121 atoms): 80 to 590 s each on 8 vCPUs (AMD EPYC).", "run in the DFT code that needed more memory, 2 runs: 444 to 496 s each on 8 vCPUs (AMD EPYC).", "r²SCAN+rVV10 single point (121 atoms): 262 s on 16 vCPUs (AMD EPYC).", "r²SCAN+rVV10 single point, 2 runs (121 atoms): 447 to 449 s each on 8 vCPUs (AMD EPYC).", "rev-vdW-DF2 relaxation (121 atoms): 153 s on 8 vCPUs (AMD EPYC).", "rev-vdW-DF2 single point (121 atoms): 100 s on 8 vCPUs (AMD EPYC).", "vdW-DF2 relaxation (121 atoms): 460 s on 8 vCPUs (AMD EPYC).", "vdW-DF2 single point (121 atoms): 76 s on 16 vCPUs (AMD EPYC)."]}